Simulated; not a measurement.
{"formula": "SrNiIn2", "space_group": "Cmcm", "property": "relaxed structure and formation energy", "method": {"name": "r²SCAN", "program": "dft", "known_error": "On alloys and other crystals with few anions or none in our tests, it missed measured formation enthalpies by 0.05 eV per atom and volumes by 1.5% on average. Its competing phases and elements may have used any of our builds. Put on one zero, their energies agreed within 0.13 meV per atom in nine of ten, but about one magnetic run in fifty ended in another state."}, "notes": ["A learned potential took the relaxation's first steps, and DFT finished it. No distortion of lower symmetry was looked for, except any that an order of spins or orbitals brings, so the crystal may be unstable against one.", "The hull is built from a list of measured and predicted phases of these elements, in the same method. Most of those were relaxed by a learned potential and then loosely by DFT, which in a few left the potential's cell as it was.", "In our tests the cohesive energies of 22 transition metals missed by 0.4 eV per atom on average, and a compound carries its elements' errors in proportion.", "The states at the Fermi level are averaged over about 0.1 eV.", "A label such as In1 counts that element's sites, in the structure's order.", "The formation energy is relative to fcc Sr (ferromagnetic in r²SCAN, unlike the real metal; the moments lower that metal by about 8 meV per Sr atom), ferromagnetic fcc Ni and tetragonal In."], "values": {"formation_energy_eV_per_atom": -0.38, "energy_above_hull_meV_per_atom": 86, "cohesive_energy_eV_per_atom": 3.19, "band_gap_eV": 0.0, "states_at_fermi_level_per_eV_per_atom": 0.56, "unenhanced_sommerfeld_coefficient_mJ_per_K2_per_mol_of_atoms": 1.32, "density_g_per_cm3": 6.29, "volume_Å3_per_atom": 24.8, "magnetic_order": "none", "dimensions_of_bonding": 3, "is_polar": false, "nearest_neighbours_Å": {"Ni–In": 2.52, "Sr–In": 3.46}, "neighbours": {"Sr": "10 In at 3.46 to 3.68 Å and 4 Ni at 3.57 Å", "Ni": "5 In (1 at 2.52, 2 at 2.60 and 2 at 2.63 Å) and 4 Sr at 3.57 Å", "In1": "1 Ni at 2.52 Å, 2 In at 2.92 Å and 6 Sr (4 at 3.48 and 2 at 3.68 Å)", "In2": "4 Ni (2 at 2.60 and 2 at 2.63 Å), 4 In at 3.29 Å and 4 Sr (2 at 3.46 and 2 at 3.49 Å)"}, "lowest_mixture_of_other_formulas": [{"formula": "SrIn2", "space_group": "P6_3/mmc", "share_of_atoms": 0.75, "formation_energy_eV_per_atom": -0.621, "structure_is_from": "the Materials Project"}, {"formula": "Ni", "share_of_atoms": 0.25}], "energy_above_that_mixture_meV_per_atom": 86}, "structure": {"cell": {"a": 4.613, "b": 18.326, "c": 4.693}, "sites": [["Sr", "4c", 0, 0.109, 0.25], ["Ni", "4c", 0, 0.315, 0.25], ["In", "4c", 0, 0.4526, 0.25], ["In", "4c", 0, 0.7498, 0.25]], "relaxed_in": "r²SCAN", "before_relaxation": {"source": "a calculated one from the Alexandria database", "space_group": "Cmcm", "cell": {"a": 4.482, "b": 19.197, "c": 4.713}, "sites": [["Sr", "4c", 0, 0.1114, 0.25], ["Ni", "4c", 0, 0.3207, 0.25], ["In", "4c", 0, 0.4544, 0.25], ["In", "4c", 0, 0.7478, 0.25]]}}, "notes_on_the_results": {"notes": ["Another structure of this formula, one built by analogy with a form of SrPdIn₂, in space group Cmcm too but with its atoms arranged differently, lies 33 meV per atom below the crystal. That structure has a formation energy of −0.413 eV per atom and 23.5 Å³ per atom, and is listed with 8 atoms in its primitive cell. On its own mesh of k-points, that structure's gap is zero in r²SCAN.", "No lower state came from starting with parallel or opposed spins."]}, "run_times": {"relaxation_and_ground_state": ["The learned potential PET-OMat, first guess at the structure, which DFT may not use (8 atoms): 7 s on 4 vCPUs (AMD EPYC).", "r²SCAN single point, 8 runs (8 atoms): from 13 s (160 k-points, light settings) to 38 s (540 k-points) on 4 vCPUs (Intel Xeon), summing to 3.2 min.", "r²SCAN single point, 4 runs (16 atoms, spin-polarised, light settings): from 12 s (80 k-points) to 33 s (120 k-points) on 16 vCPUs (Intel Xeon), summing to 77 s.", "r²SCAN relaxation (8 atoms, 216 k-points, 7 steps): 12 s on 16 vCPUs (Intel Xeon).", "r²SCAN single point with band energies (8 atoms, 280 k-points, bands at 214 k-points): 11 s on 16 vCPUs (Intel Xeon).", "Together these used 40 vCPU-minutes."]}}